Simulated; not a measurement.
{"formula": "Pd3Ge", "space_group": "Immm", "property": "relaxed structure and formation energy", "method": {"name": "r²SCAN", "program": "dft", "known_error": "On alloys and other crystals with few anions or none in our tests, it missed measured formation enthalpies by 0.05 eV per atom and volumes by 1.5% on average. Its competing phases and elements may have used any of our builds. Put on one zero, their energies agreed within 0.13 meV per atom in nine of ten, but about one magnetic run in fifty ended in another state."}, "notes": ["A learned potential took the relaxation's first steps, and DFT finished it. No distortion of lower symmetry was looked for, except any that an order of spins or orbitals brings, so the crystal may be unstable against one.", "The hull is built from a list of measured and predicted phases of these elements, in the same method. Most of those were relaxed by a learned potential and then loosely by DFT, which in a few left the potential's cell as it was.", "In our tests the cohesive energies of 22 transition metals missed by 0.4 eV per atom on average, and a compound carries its elements' errors in proportion.", "The states at the Fermi level are averaged over about 0.1 eV.", "A label such as Pd1 counts that element's sites, in the structure's order.", "The formation energy is relative to fcc Pd (ferromagnetic in r²SCAN, unlike the real metal; the moments lower that metal by about 10 meV per Pd atom) and diamond Ge."], "structure": {"cell": {"a": 3.081, "b": 4.44, "c": 8.751}, "sites": [["Pd", "2a", 0, 0, 0], ["Pd", "4j", 0.5, 0, 0.2819], ["Ge", "2c", 0.5, 0.5, 0]], "relaxed_in": "r²SCAN", "before_relaxation": {"source": "a calculated one from the Alexandria database", "space_group": "Immm", "cell": {"a": 3.098, "b": 4.482, "c": 8.853}, "sites": [["Pd", "2a", 0, 0, 0], ["Pd", "4j", 0.5, 0, 0.281], ["Ge", "2c", 0.5, 0.5, 0]]}}, "values": {"formation_energy_eV_per_atom": -0.351, "energy_above_hull_meV_per_atom": 88, "cohesive_energy_eV_per_atom": 4.4, "band_gap_eV": 0.0, "states_at_fermi_level_per_eV_per_atom": 0.44, "unenhanced_sommerfeld_coefficient_mJ_per_K2_per_mol_of_atoms": 1.03, "density_g_per_cm3": 10.87, "volume_Å3_per_atom": 14.97, "magnetic_order": "none", "dimensions_of_bonding": 3, "is_polar": false, "nearest_neighbours_Å": {"Pd–Ge": 2.45}, "neighbours": {"Pd1": "4 Ge at 2.70 Å and 10 Pd (4 at 2.91, 4 at 2.93 and 2 at 3.08 Å)", "Pd2": "2 Ge at 2.45 Å (78° apart) and 8 Pd (4 at 2.76, 2 at 2.91 and 2 at 2.93 Å)", "Ge": "8 Pd (4 at 2.45 and 4 at 2.70 Å)"}, "shortest_distances_of_other_pairs_Å": {"Ge–Ge": 3.08}, "lowest_mixture_of_other_formulas": [{"formula": "Pd21Ge8", "space_group": "I4_1/a", "share_of_atoms": 0.763, "formation_energy_eV_per_atom": -0.468, "structure_is_from": "the Materials Project"}, {"formula": "Pd5Ge", "space_group": "C2/m", "share_of_atoms": 0.237, "formation_energy_eV_per_atom": -0.31, "structure_is_from": "the Materials Project"}], "energy_above_that_mixture_meV_per_atom": 79}, "notes_on_the_results": {"notes": ["The crystal lies 88 meV per atom above another structure of this formula, one built by analogy with a form of Pd₃Si, in space group Pnma. That structure has a formation energy of −0.439 eV per atom and 15.2 Å³ per atom, and is listed with 16 atoms in its primitive cell. On its own mesh of k-points, that structure's gap is zero in r²SCAN.", "No lower state came from starting with parallel spins."]}, "run_times": {"relaxation_and_ground_state": ["The learned potential PET-MAD, first guess at the structure, which DFT may not use (4 atoms): 9 s on 4 vCPUs (Intel Xeon).", "r²SCAN single point, 4 runs (4 atoms): from 5 s (540 k-points, light settings) to 10 s (540 k-points, spin-polarised, light settings) on 4 vCPUs (AMD EPYC), summing to 31 s.", "r²SCAN relaxation (4 atoms, 648 k-points, 8 steps): 14 s on 4 vCPUs (AMD EPYC).", "r²SCAN relaxation (4 atoms, 3,645 k-points, 8 steps): 18 s on 16 vCPUs (AMD EPYC).", "r²SCAN single point with band energies (4 atoms, 960 k-points, bands at 520 k-points): 14 s on 4 vCPUs (AMD EPYC).", "Together these used 9.3 vCPU-minutes."]}}